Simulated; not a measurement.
{"formula": "Fe3Rh3Ir2", "space_group": "Pmmm", "property": "Bader charges", "method": {"name": "r²SCAN, with Bader's analysis of the density", "program": "our DFT code", "known_error": "In our tests on over 100 crystals, our DFT code's and VASP's mean charges of an element differed by 0.01 e in the median, and by about 0.3 e at most, in perchlorates, where our DFT code's match a calculation with all the electrons."}, "notes": ["Sites are numbered by element in the order of the structure's list, and are given only where an element's atoms differ by 0.05 e or more.", "A Bader charge is not an oxidation state: in a salt it's usually smaller, and in an alloy it also counts how the atoms share the space.", "Our own script averages the atoms' charges, and gives any maximum of the density on a bond between two like atoms of a non-metal or metalloid to those atoms.", "Electrons between the atoms, as in an electride, count as an atom's unless the density has a maximum there.", "The values leave out spin–orbit coupling.", "The remaining notes are on the crystal's structure and ground state.", "r²SCAN puts the magnetic metals Cr, Fe and Co too low in energy beside many of their compounds, so one that has been made can seem unstable, most of all where that element is among its competing phases.", "r²SCAN can give a metal moments that are too large, or that the real one lacks, and can choose the wrong order."], "values": {"mean_charges_e": {"Fe": 0.74, "Rh": -0.28, "Ir": -0.69}, "charges_of_unlike_sites_e": {"Fe1": 0.74, "Fe2": 0.82, "Fe3": 0.67, "Rh1": -0.13, "Rh2": -0.36}, "mean_basin_volumes_Å3": {"Fe": 9.7, "Rh": 14.7, "Ir": 17.1}}, "structure": {"cell": {"a": 3.866, "b": 3.878, "c": 7.153}, "sites": [["Fe", "1a", 0, 0, 0], ["Fe", "1c", 0, 0, 0.5], ["Fe", "1f", 0.5, 0.5, 0], ["Rh", "1h", 0.5, 0.5, 0.5], ["Rh", "2r", 0, 0.5, 0.2412], ["Ir", "2s", 0.5, 0, 0.2411]], "relaxed_in": "r²SCAN", "starting_structure": "a calculated one from the Alexandria database"}, "ground_state": {"method": "r²SCAN", "program": "our DFT code", "energy_above_hull_meV_per_atom": 71, "magnetic_order": "antiferromagnetic"}, "run_times": {"this_property": ["Our DFT code, r²SCAN single point with Bader charges (16 atoms, 400 k-points, spin-polarised): 2.1 min on 16 vCPUs (AMD EPYC)."]}}